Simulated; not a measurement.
{"title": "The residual resistivity of Co (hcp) with H between the sites, 6.2 for each 100 of all its sites", "composition, at.%": {"Co": 94.1, "H": 5.9}, "the perfect crystal": "Co (hcp), P6_3/mmc (194)", "series": ["The residual resistivity of Co (hcp) with H between the sites", "The residual resistivity of Co (hcp) with defects, about 6 for each 100 of all the crystal's sites", "The residual resistivity of conductors with H between the sites, about 6 for each 100 of all the crystal's sites"], "method": "The Kubo–Greenwood formula, summed by our own script on the levels and velocities of plane-wave PAW DFT in VASP 6.6.1, in PBEsol, r²SCAN and LDA, all on structures that PBEsol relaxed at 400 eV on 2×2×2 k-points. Each method has one self-consistent run on each cell, on 8 other inequivalent k-points, at 400 eV, with a Gaussian smearing of 0.1 eV and the PBE PAW datasets H and Co. The moments are collinear and began parallel, but were free to turn over, and no other magnetic order was tried. Each spin's resistivity is fitted alone, and the two are combined in parallel, as if no spin flipped. PBEsol comes first, since r²SCAN tends to overestimate metals' moments. A periodic cell conducts perfectly by itself, so each one's conductivity, as a mean over directions, was summed with an added scattering rate η of 0.1 to 0.5 eV (a Lorentzian's half width), and fitted to 1/(ρ + aη) + cη. The result is the cells' mean ρ, and the extrapolation is our own. The atoms are at rest, so it leaves out phonons, as well as grain boundaries, surfaces, spin–orbit coupling and localisation beyond the cell.", "structures found by": "Three supercells of different shapes each had 192 Co sites. In each, 12 H atoms were put at random, but at least 2.1 Å apart, on images of one place. That place is the lowest that the learned potential PET-MAD found for a lone one, by relaxing it from 4 holes and points between neighbours. Each cell was shaken and relaxed on PET-MAD, and PBEsol then relaxed its atoms and its cell. The disorder is frozen in, and wasn't annealed. We didn't calculate whether the crystal would hold so much, or would hold it in this form, so a real film may instead have other defects, clusters or a second phase.", "our tests": "We compared about 680 of our results with about 3 defects for each 100 sites, in PBEsol, with the dilute limit by another method and program, which they needn't match exactly. In hosts with ample carriers, about 530 defects with no spin gave a median of 0.99 times that limit, with four fifths between 0.78 and 1.22 times, and all between 0.3 and 2.5. Another 70 weak scatterers, whose limit is under 5 µΩ·cm, gave 0.8 to 2.3 times, and 34 that were run with spin 0.2 to 1.9. In semimetals and other hosts with few carriers, 46 gave 0.1 to 3.3 times. That leaves out the cases that we call unresolved and ten whose guests lay in another place, and no larger amount was compared. The functionals share these errors, so their spread is no bound on them.", "lab check": "This method narrowly passed its lab check on crystals. r²SCAN (or PBEsol, for three with moments) was off by a factor of 1.32 on average, where our limit for passing is 1.35, against the measured residual resistivities of 21 crystals with 2 to 26% of vacancies or solutes. It gave 0.6 to 1.3 times the measured value, but 3.5 times for one nitride whose perfect crystal is unstable. It put in the right order all ten pairs that differ only in amount, and whose measured values differ by over 20%. None had interstitials or exchanged atoms, and none was of NiAl, TiN, Ru, Mo, Rh or Ir.", "doubts": ["Its moments began parallel, and its electrons' spins never flip. Unaligned moments or spin–orbit coupling could raise the value. r²SCAN tends to overestimate metals' moments.", "Some of these results are doubtful; see the notes after them."], "the methods' range, as % of their mean": 65, "each element's rough share of the states at the Fermi level within the atoms' spheres, in PBEsol, %": {"Co": 100, "H": 0}, "the first cell": {"vectors, Å": [[11.082, 2.131, 3.968], [4.925, -0.001, -11.903], [-2.467, 12.808, 0.0]], "atoms, Å": [["H", 9.85, 8.53, 3.96], ["H", 9.84, 8.54, -3.96], ["H", 7.38, 8.54, -7.94], ["H", 12.31, 8.53, -7.95], ["H", 13.55, 6.37, -3.97], ["H", 8.62, 6.39, -7.93], ["H", 3.69, 2.12, -0.01], ["H", 1.23, 10.68, -0.02], ["H", 8.61, 2.12, -5.94], ["H", 3.69, 6.4, -5.94], ["H", 3.7, 6.4, -0.01], ["H", 9.85, 12.81, -5.95], ["Co", 4.92, 1.42, -10.91], ["Co", 6.15, 0.71, -8.93], ["Co", 1.23, 3.55, -2.98], ["Co", 2.43, 2.85, -1.02], ["Co", 6.15, 3.55, -10.91], ["Co", 7.38, 2.84, -8.92], ["Co", 4.95, 5.68, -10.9], ["Co", 6.15, 4.97, -8.93], ["Co", 3.69, 7.86, -10.89], ["Co", 4.92, 7.12, -8.93], ["Co", 3.72, 3.52, -6.92], ["Co", 4.93, 2.83, -4.95], ["Co", 3.69, 3.55, -2.98], ["Co", 4.96, 2.85, -1.01], ["Co", 3.7, 3.57, 1.01], ["Co", 9.86, 2.84, -8.93], ["Co", 2.43, 5.71, -6.94], ["Co", 3.69, 4.95, -4.93], ["Co", 2.46, 5.69, -2.98], ["Co", 3.7, 4.95, -1.02], ["Co", 2.44, 5.67, 1.0], ["Co", 8.62, 4.94, -8.95], ["Co", 1.23, 7.83, -2.99], ["Co", 2.44, 7.13, -1.02], ["Co", 6.15, 7.83, -10.92], ["Co", 7.35, 7.1, -8.97], ["Co", -0.01, 9.97, -2.98], ["Co", 1.23, 9.23, -1.02], ["Co", 4.89, 9.96, -10.9], ["Co", 6.12, 9.27, -8.95], ["Co", 3.68, 12.1, -10.91], ["Co", 4.91, 11.39, -8.92], ["Co", 6.15, 3.55, -6.94], ["Co", 7.36, 2.85, -4.93], ["Co", 6.16, 3.55, -2.97], ["Co", 7.4, 2.84, -0.99], ["Co", 6.17, 3.55, 0.99], ["Co", 12.32, 2.84, -8.93], ["Co", 4.95, 5.68, -6.95], ["Co", 6.16, 4.97, -4.95], ["Co", 4.93, 5.69, -2.97], ["Co", 6.17, 4.97, -0.99], ["Co", 4.96, 5.67, 1.01], ["Co", 11.1, 4.96, -8.93], ["Co", 3.68, 7.86, -6.96], ["Co", 4.94, 7.13, -4.93], ["Co", 3.69, 7.83, -2.98], ["Co", 4.96, 7.13, -1.02], ["Co", 3.7, 7.86, 1.0], ["Co", 9.88, 7.12, -8.96], ["Co", 2.45, 9.97, -6.94], ["Co", 3.69, 9.26, -4.95], ["Co", 2.46, 9.96, -2.99], ["Co", 3.7, 9.25, -1.0], ["Co", 2.49, 9.96, 1.0], ["Co", 8.64, 9.28, -8.95], ["Co", 1.23, 12.1, -6.94], ["Co", 2.46, 11.39, -4.96], ["Co", 1.23, 12.1, -2.99], ["Co", 2.49, 11.4, -1.02], ["Co", 1.23, 12.12, 1.01], ["Co", 7.38, 11.4, -8.93], ["Co", 2.46, 1.42, -2.98], ["Co", 3.7, 0.68, -1.02], ["Co", 7.36, 1.4, -10.89], ["Co", 6.15, 13.52, -8.92], ["Co", 8.62, 3.57, -6.96], ["Co", 9.87, 2.86, -4.93], ["Co", 8.62, 3.55, -2.96], ["Co", 9.85, 2.84, -0.98], ["Co", 8.62, 3.55, 0.99], ["Co", 9.85, 2.84, 2.97], ["Co", 7.36, 5.67, -6.91], ["Co", 8.62, 4.98, -4.94], ["Co", 7.38, 5.69, -2.97], ["Co", 8.62, 4.97, -0.99], ["Co", 7.4, 5.68, 0.99], ["Co", 8.62, 4.97, 2.97], ["Co", 6.12, 7.82, -6.92], ["Co", 7.37, 7.11, -4.95], ["Co", 6.16, 7.83, -2.97], ["Co", 7.39, 7.11, -0.99], ["Co", 6.17, 7.83, 0.98], ["Co", 7.39, 7.07, 2.94], ["Co", 4.91, 9.97, -6.94], ["Co", 6.14, 9.26, -4.95], ["Co", 4.92, 9.96, -2.98], ["Co", 6.16, 9.25, -1.0], ["Co", 4.93, 9.97, 0.98], ["Co", 11.06, 9.27, -8.96], ["Co", 3.68, 12.09, -6.94], ["Co", 4.92, 11.38, -4.96], ["Co", 3.69, 12.1, -2.98], ["Co", 4.93, 11.39, -1.0], ["Co", 3.7, 12.1, 0.99], ["Co", 9.85, 11.39, -8.93], ["Co", 4.92, 1.41, -6.94], ["Co", 6.15, 0.7, -4.96], ["Co", 4.93, 1.41, -2.98], ["Co", 3.7, 13.51, -1.0], ["Co", 4.96, 1.41, 1.01], ["Co", 8.62, 13.52, -8.93], ["Co", 11.09, 3.55, -6.94], ["Co", 12.32, 2.84, -4.95], ["Co", 11.08, 3.55, -2.96], ["Co", 12.31, 2.84, -0.99], ["Co", 11.08, 3.55, 0.99], ["Co", 1.22, 0.71, -1.0], ["Co", 9.88, 5.67, -6.92], ["Co", 11.08, 4.97, -4.95], ["Co", 9.85, 5.68, -2.96], ["Co", 11.08, 4.97, -0.98], ["Co", 9.85, 5.68, 0.99], ["Co", 0.0, 2.84, -0.99], ["Co", 8.63, 7.84, -6.9], ["Co", 9.85, 7.08, -4.96], ["Co", 8.59, 7.81, -2.94], ["Co", 9.85, 7.11, -0.99], ["Co", 8.62, 7.82, 0.98], ["Co", 9.86, 7.07, 2.94], ["Co", 7.37, 10.0, -6.92], ["Co", 8.59, 9.27, -4.97], ["Co", 7.37, 9.97, -2.96], ["Co", 8.61, 9.25, -0.99], ["Co", 7.39, 9.97, 0.98], ["Co", 8.62, 9.28, 2.92], ["Co", 6.14, 12.09, -6.94], ["Co", 7.37, 11.39, -4.95], ["Co", 6.15, 12.09, -2.97], ["Co", 7.39, 11.39, -0.99], ["Co", 6.16, 12.1, 0.98], ["Co", 7.39, 11.4, 2.96], ["Co", 7.35, 1.4, -6.96], ["Co", 6.15, 13.49, -4.93], ["Co", 7.38, 1.42, -2.97], ["Co", 6.15, 13.52, -0.99], ["Co", 7.4, 1.42, 0.99], ["Co", 6.16, 13.52, 2.97], ["Co", 13.55, 3.55, -6.95], ["Co", 3.7, 0.71, -8.93], ["Co", 13.54, 3.54, -2.97], ["Co", 3.69, 0.71, -4.96], ["Co", 12.32, 5.67, -6.94], ["Co", 13.55, 4.93, -4.98], ["Co", 12.28, 5.66, -2.94], ["Co", 2.46, 2.83, -4.96], ["Co", 11.06, 7.81, -6.92], ["Co", 12.29, 7.11, -4.97], ["Co", 11.1, 7.81, -2.94], ["Co", 1.22, 4.97, -4.95], ["Co", 11.08, 7.82, 0.99], ["Co", 1.23, 4.97, -1.0], ["Co", 9.85, 9.97, -6.94], ["Co", 11.1, 9.26, -4.97], ["Co", 9.84, 9.99, -2.95], ["Co", 11.08, 9.25, -0.99], ["Co", 9.85, 9.97, 0.98], ["Co", 0.02, 7.13, -1.02], ["Co", 8.59, 12.08, -6.96], ["Co", 9.85, 11.36, -4.93], ["Co", 8.61, 12.1, -2.97], ["Co", 9.85, 11.39, -0.99], ["Co", 8.62, 12.1, 0.99], ["Co", -1.24, 9.26, -1.01], ["Co", 9.87, 1.41, -6.96], ["Co", 8.59, 13.53, -4.93], ["Co", 7.38, 14.23, -2.96], ["Co", 8.61, 13.52, -0.99], ["Co", 7.39, 14.23, 0.99], ["Co", 8.61, 13.52, 2.97], ["Co", 14.78, 5.67, -6.94], ["Co", 4.93, 2.83, -8.93], ["Co", 13.55, 7.79, -6.91], ["Co", 3.72, 4.98, -8.94], ["Co", 12.31, 10.0, -6.93], ["Co", 2.46, 7.13, -8.92], ["Co", 12.3, 9.97, -2.97], ["Co", 2.43, 7.13, -4.94], ["Co", 11.1, 12.09, -6.97], ["Co", 12.31, 11.39, -4.95], ["Co", 11.08, 12.1, -2.97], ["Co", 1.22, 9.26, -4.96], ["Co", 9.85, 14.26, -6.97], ["Co", 11.11, 13.54, -4.93], ["Co", 9.84, 14.23, -2.97], ["Co", -0.01, 11.39, -4.96], ["Co", 9.84, 14.23, 0.99], ["Co", -0.03, 11.4, -1.02], ["Co", 13.54, 12.1, -6.95], ["Co", 3.68, 9.26, -8.93], ["Co", 12.32, 14.23, -6.95], ["Co", 2.46, 11.39, -8.93]]}, "notes_on_the_results": {"doubts": ["In PBEsol, r²SCAN and LDA a higher range of η moves the value by over 20%.", "In PBEsol, r²SCAN and LDA the value may be too high, since it would fall by over 15% if each spin's were taken less the perfect crystal's, which should be zero.", "The perfect crystal should give zero, but gives 0.64 µΩ·cm in LDA, as the fit can take low transitions between a crystal's own bands for scattering. This value may be too high by about as much.", "The methods differ by over 30%."]}, "run_times": ["relaxations with the learned potential PET-MAD, and not DFT, 5 runs (57 to 204 atoms): 26 to 40 s each on 4 vCPUs (AMD EPYC).", "PBEsol test for moments, in VASP, 4 runs (192 to 204 atoms): 1,788 to 2,437 s each on 32 vCPUs (AMD EPYC, Intel Xeon).", "PBEsol relaxation, in VASP, 8 runs (192 to 204 atoms): 1,166 to 4,310 s each on 32 vCPUs (AMD EPYC).", "r²SCAN single point with optical matrix elements, in VASP, 6 runs (192 to 204 atoms): 6,486 to 16,032 s each on 32 vCPUs (AMD EPYC, Intel Xeon).", "PBEsol single point with optical matrix elements, in VASP, 6 runs (192 to 204 atoms): 3,436 to 8,417 s each on 32 vCPUs (AMD EPYC, Intel Xeon).", "LDA single point with optical matrix elements, in VASP, 6 runs (192 to 204 atoms): 6,258 to 13,141 s each on 32 vCPUs (AMD EPYC)."]}